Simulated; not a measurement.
{"formula": "BaHf(BO3)2", "space_group": "R-3c", "property": "point defect", "of": {"defect": "Be on B's site"}, "method": {"name": "HSE06 supercell at one k-point, with the atoms held where r²SCAN left them after a search in PBEsol, and corrected for its size", "program": "VASP 6.6.1, with our DFT code for the band gap and the permittivities, and pydefect 0.10.1 for the correction", "known_error": "Only two deep acceptors' levels were checked, which were 0.06 and 0.13 eV deeper than measured; it binds localised holes less deeply than our study in r²SCAN, by up to 2 eV in the widest gaps."}, "notes": ["This Be has no valence electron left to give once the defect's charge is −1, so at +1 the further holes are on the host's atoms. Only the nearest neighbours are listed, so longer bonds may be left out.", "The remaining notes are on the crystal's structure and ground state.", "The gap in r²SCAN is typically 20 to 30% too narrow, by our tests."], "caution": "Some of these results are doubtful; see the notes after them.", "values": {"host_band_gap_eV": 6.59, "stable_charges": [2, 1, -1], "transition_levels": [{"charges": "+2/+1", "above_valence_band_eV": 0.29, "below_conduction_band_eV": 6.3}, {"charges": "+1/-1", "above_valence_band_eV": 0.95, "below_conduction_band_eV": 5.65}]}, "structure": {"cell": {"a": 5.155, "c": 33.952}, "sites": [["Ba", "6a", 0, 0, 0.25], ["Hf", "6b", 0, 0, 0], ["B", "12c", 0, 0, 0.1312], ["O", "36f", 0.0334, 0.4593, 0.2971]], "relaxed_in": "r²SCAN", "starting_structure": "a measured one from the Crystallography Open Database"}, "ground_state": {"method": "r²SCAN", "program": "our DFT code", "energy_above_hull_meV_per_atom": 0, "magnetic_order": "none"}, "notes_on_the_results": {"notes": ["Charges from +3 to −1 were calculated, in a supercell of 80 atoms whose images lie 10.3 Å apart. There, at one mean-value k-point, away from Γ, VASP relaxed 16 defect structures with PBEsol, and then, with r²SCAN, the best at each charge that the defect held. A relaxation stops, often at its first step in the second functional, once it is predicted to gain under 4 meV more in the first or 8 meV in the second, and that gain is counted. One that runs out of steps may have up to 50 meV left. The size correction (after Kumagai and Oba) uses a static permittivity of 11.3 to 12.9 by axis. Of two sites it is on the one that is lowest at a charge of −1, by 0.01 eV in PBEsol. Its other charges were started only there, and on another site its levels may differ.", "VASP then ran HSE06 on five of the defect's structures and on the perfect cell, with the atoms held. Those are the states that were stable in r²SCAN or might become so, and the hybrid hasn't tested any other charge. The valence-band top is the perfect cell's highest level, moved by r²SCAN's step from its k-point to the true top, and the gap of 6.6 eV is HSE06's by our DFT code. These values leave out spin–orbit coupling, which narrows the ground state's gap by 0.02 eV.", "As the Fermi level rises through the gap, the defect's charge goes from +2 to +1, then −1. (+2/+1) lies 0.29 eV above the valence-band top and 6.30 eV below the conduction-band bottom. (+1/−1) lies 0.95 eV above the valence-band top and 5.65 eV below the conduction-band bottom. It takes more than one electron at once (negative U), and there the charge 0 lies 0.17 eV higher.", "Counting from the valence-band top, the study from r²SCAN's energies, in the same gap, has (+2/0) unsettled at 0.44 eV; (0/−1) at 1.35 eV. That study's energy at a charge of 0 isn't plain r²SCAN's, whose self-interaction tends to spread a carrier. The trapped hole's energy is taken from its orbital, as calculated in the same structure without that carrier.", "At a charge of −1, it has 3 O at 1.51 Å, where B had 3 O at 1.37 Å. At a charge of +1, it has 4 O at 1.49 to 1.68 Å, where B had 3 O at 1.37 Å, and lies 0.9 Å off the site, and 2 O atoms have moved 0.9 to 1.1 Å off their sites, and two O have formed a bond of 1.52 Å. At a charge of +2, with one unpaired electron and 79% of the atoms' spin on two O, it has 4 O at 1.47 to 1.77 Å, where B had 3 O at 1.37 Å, and lies 1.0 Å off the site, and 2 O atoms have moved 0.8 to 1.1 Å off their sites, and two O have formed a bond of 1.39 Å.", "At a charge of +2, HSE06 leaves a force of 1.8 eV/Å, net of any in the perfect cell, on an atom, so that state might gain up to some tenths of an eV by relaxing. With self-interaction taken out, the study in r²SCAN traps a hole 1.35 eV from the valence-band top, at a charge of 0. Methods can differ by half an eV or more on such a carrier, even on one structure.", "That near the valence-band top, and at so high a charge, (+2/+1) may not lie in the gap at all, given the error of the correction for the cell's size.", "In the study in r²SCAN, the last hole at a charge of +2 is bound hardly more deeply, if at all, than one that traps itself in the perfect crystal, which gains 0.73 eV with its self-interaction avoided. So it may belong or pass to the host, and that charge may not be stable. HSE06 often makes so wide a gap too narrow, by a few tenths of an eV or, in the widest, by over 2 eV, so levels may lie further from one edge or both than is given, and one just inside the true gap may be missed.", "The remaining notes are on the crystal's structure and ground state.", "The crystal's relaxation began in space group R3c with 20 atoms in the primitive cell, and ended within 0.03 Å of the higher symmetry of space group R-3c."]}, "run_times": {"this_property": ["Our DFT code, r²SCAN single point, 2 runs (20 atoms): 16 s (49 k-points) and 29 s (196 k-points) on 4 vCPUs (Intel Xeon).", "Our DFT code, HSE06 single point with band energies (20 atoms, 25 k-points, bands at 1 k-point): 49 s on 16 vCPUs (AMD EPYC).", "Our DFT code, r²SCAN single point with band energies (20 atoms, 100 k-points, bands at 4 k-points): 16 s on 4 vCPUs (AMD EPYC).", "Our DFT code, r²SCAN DFPT Γ-point phonons, permittivity and Born charges with their ground state (20 atoms, 49 k-points, further k-points of its own for the field's response): 3.3 min on 4 vCPUs (Intel Xeon 6975P-C).", "pydefect, finite-size charge corrections, 25 runs: 2 to 4 s each on 4 vCPUs, summing to 57 s.", "Its runs, timed or not, include those on the perfect crystal, and the semilocal search for the defect's structures."]}}